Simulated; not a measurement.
{"material": "monolayer HfS₂ on Ag(110)", "family": "contacts to monolayer semiconductors", "design": {"channel": "HfS2", "contact": "Ag", "face": "(110)"}, "system": "monolayer HfS₂ on Ag(110)", "channel": "HfS₂", "contact": "Ag", "contact_structure": "fcc", "contact_face": "(110)", "method": "One unstrained sheet on a slab of the contact, relaxed in r²SCAN+rVV10 by our DFT code, with 0.1 eV of Gaussian smearing, from a structure that the learned potential PET-MAD had chosen and relaxed. The Fermi level and the electrostatic potential are from r²SCAN+rVV10 single points in our DFT code. The work of separation is from r²SCAN+rVV10 single points on the whole and its two parts, in our DFT code. The free sheet's HSE06 band edges, from our DFT code, with corrections for spin–orbit coupling and the k-mesh from r²SCAN+rVV10 in VASP 6.6.1 (our patched build), are placed by the electrostatic potential at the sheet's innermost atoms. The values are the cells' weighted mean. The sheet can shift the work function even of this contact's underside, so that is taken from a single point on each bare slab, with the contact's atoms left in place, in r²SCAN+rVV10 in our DFT code. The change in the vacuum level is counted from that bare underside too, so it includes any change that the sheet makes by moving the contact's top atoms.", "check_against_measurements": {"summary": "Against published spectra of 18 monolayers on clean conductors (such as those of Bruix et al.), hole barriers were 0.20 eV off (root mean square, and 0.64 at worst), and the change from one channel to another 0.13 eV off, while three monolayer transistors' electron barriers (Xing et al. and Liu et al.) were 0.16 to 0.63 eV under the calculated ones. The change from one contact to another is much less sure: in those spectra it was 0.23 eV off, no better than predicting no change (0.20), and in devices, mostly of thicker flakes that were calculated as one sheet, it was 0.34 eV off against 0.42, a gain that rests on one laboratory's series, with only 5 of 14 large calculated changes measured at half their size or more. One more measured contact gave no result, as its relaxation didn't settle. A later comparison, with one spectrum each of MoSSe, WSSe, PtTe₂, phosphorene, arsenene and PbI₂ (such as that of Sakano et al.), was worse: their hole barriers were 0.38 eV off (0.73 for phosphorene), and a change of channel 0.41 eV, against 0.73 for predicting none. Beyond those, only the dichalcogenides of Mo and W, PtSe₂, InSe and GaSe were compared. The other properties, the metallic compounds and most of the other contacts weren't.", "properties": {"electron barrier": {"bar": "missed, with an error of 0.23 eV in a change of contact in spectra, against 0.20 for predicting no change, though it met the bar in devices and, over all the spectra, for a change of channel", "least_change_taken_as_resolved": "0.45 eV"}, "hole barrier": {"bar": "missed, with an error of 0.23 eV in a change of contact in spectra, against 0.20 for predicting no change, though it met the bar in devices and, over all the spectra, for a change of channel", "least_change_taken_as_resolved": "0.45 eV"}}, "failed": {"a barrier's change between two contacts, against spectra": "an error in a change of 0.23 eV, against a bar of 0.40 and 0.20 for predicting no change, though it beat that against devices"}}, "limits": "This is an ideal, clean and static contact to an undoped sheet, unlike a metal that is evaporated straight onto one. The free sheet's edges are moved rigidly, which leaves out the contact's screening of the gap and the mixing of their states. Barriers read from transistors can be far lower. Only pure Fe, Co and Ni have spin, and no charge density wave is looked for, though a contact's free top layer can relax into one. A thin slab's work function and the change in its vacuum level swing with its thickness, and the sheet can settle differently on each slab. Here the two slabs' changes are 0.21 eV apart (5.1% of the work function).", "caution": "Some of these results are doubtful; see the notes after them.", "definitions": "The electron barrier is the sheet's conduction edge less the Fermi level, and the hole barrier the Fermi level less its valence edge. The spacing is between the two facing planes of atoms. The work of separation parts the two without letting either relax.", "free_sheet": {"structure": "1T", "lattice_A": [3.633, 3.633], "ionisation_energy_eV": 6.946, "electron_affinity_eV": 4.893}, "values": {"electron_barrier_eV": null, "hole_barrier_eV": null, "work_function_of_slab_underside_eV": 4.185, "vacuum_level_change_on_adding_sheet_eV": 0.85, "rigid_work_of_separation_J_per_m2": 0.826, "spacing_between_outer_planes_A": 2.342}, "cells": [{"contact_thickness": "6 planes", "contact_strains": [0.0136, -0.0401], "area_A2": 91.46, "weight": 0.5, "values": {"electron_barrier_eV": null, "hole_barrier_eV": null, "work_function_of_slab_underside_eV": 4.249, "vacuum_level_change_on_adding_sheet_eV": 0.744, "rigid_work_of_separation_J_per_m2": 0.829, "spacing_between_outer_planes_A": 2.322}, "largest_force_eV_per_A": 0.012, "structure_from_learned_potential": {"cell_A": [[-1.817, 9.439, 0.0], [-9.083, -3.146, 0.0], [0.0, 0.0, 26.626]], "symbols": ["Hf", "S", "S", "Hf", "S", "S", "Hf", "S", "S", "Hf", "S", "S", "Hf", "S", "S", "Hf", "S", "S", "Hf", "S", "S", "Hf", "S", "S", "Ag", "Ag", "Ag", "Ag", "Ag", "Ag", "Ag", "Ag", "Ag", "Ag", "Ag", "Ag", "Ag", "Ag", "Ag", "Ag", "Ag", "Ag", "Ag", "Ag", "Ag", "Ag", "Ag", "Ag", "Ag", "Ag", "Ag", "Ag", "Ag", "Ag", "Ag", "Ag", "Ag", "Ag", "Ag", "Ag", "Ag", "Ag", "Ag", "Ag", "Ag", "Ag", "Ag", "Ag", "Ag", "Ag", "Ag", "Ag"], "positions_A": [[-11.677, 1.526, 18.169], [-11.678, 3.609, 19.618], [-9.859, 2.588, 16.696], [-13.492, 4.646, 18.192], [-13.516, 6.758, 19.602], [-11.677, 5.718, 16.725], [-8.06, 1.539, 18.199], [-8.035, 3.625, 19.626], [-6.248, 2.564, 16.696], [-9.854, 4.659, 18.204], [-9.876, 6.765, 19.625], [-8.054, 5.718, 16.717], [-11.695, 7.819, 18.205], [-11.693, 9.917, 19.618], [-9.864, 8.857, 16.75], [-4.431, 1.525, 18.175], [-4.407, 3.612, 19.601], [-2.601, 2.56, 16.692], [-6.22, 4.665, 18.176], [-6.224, 6.754, 19.619], [-4.41, 5.716, 16.691], [-8.05, 7.803, 18.213], [-8.051, 9.916, 19.613], [-6.236, 8.84, 16.718], [-4.546, -1.552, 14.286], [-8.404, -0.417, 14.265], [-0.004, -0.031, 14.295], [-3.861, 1.189, 14.341], [-7.721, 2.36, 14.375], [-3.179, 3.921, 14.336], [-7.041, 5.141, 14.338], [-2.489, 6.648, 14.351], [-4.763, 5.894, 12.9], [-6.813, -2.369, 12.876], [-9.302, 4.308, 12.903], [-2.267, -0.798, 12.879], [-6.13, 0.414, 12.886], [-1.6, 1.96, 12.878], [-5.464, 3.162, 12.909], [-0.896, 4.714, 12.903], [-3.179, 3.933, 11.404], [-7.039, 5.113, 11.404], [-7.721, 2.36, 11.404], [-2.498, 6.686, 11.404], [-6.358, 7.866, 11.404], [-10.9, 6.293, 11.404], [-3.86, 1.18, 11.404], [-8.402, -0.393, 11.404], [-1.59, 1.966, 9.909], [-5.45, 3.146, 9.909], [-6.131, 0.393, 9.909], [-9.991, 1.573, 9.909], [-4.769, 5.9, 9.909], [-9.31, 4.326, 9.909], [-2.271, -0.787, 9.909], [-6.812, -2.36, 9.909], [0.0, 0.0, 8.388], [-3.86, 1.18, 8.388], [-4.542, -1.573, 8.388], [-8.402, -0.393, 8.388], [-3.179, 3.933, 8.388], [-7.721, 2.36, 8.388], [-2.498, 6.686, 8.388], [-7.039, 5.113, 8.388], [-9.31, 4.326, 7.0], [-2.271, -0.787, 7.0], [-4.769, 5.9, 7.0], [-6.812, -2.36, 7.0], [-1.59, 1.966, 7.0], [-6.131, 0.393, 7.0], [-9.991, 1.573, 7.0], [-5.45, 3.146, 7.0]]}, "structure_after_dft": {"cell_A": [[-1.817, 9.439, 0.0], [-9.083, -3.146, 0.0], [0.0, 0.0, 26.626]], "symbols": ["Hf", "S", "S", "Hf", "S", "S", "Hf", "S", "S", "Hf", "S", "S", "Hf", "S", "S", "Hf", "S", "S", "Hf", "S", "S", "Hf", "S", "S", "Ag", "Ag", "Ag", "Ag", "Ag", "Ag", "Ag", "Ag", "Ag", "Ag", "Ag", "Ag", "Ag", "Ag", "Ag", "Ag", "Ag", "Ag", "Ag", "Ag", "Ag", "Ag", "Ag", "Ag", "Ag", "Ag", "Ag", "Ag", "Ag", "Ag", "Ag", "Ag", "Ag", "Ag", "Ag", "Ag", "Ag", "Ag", "Ag", "Ag", "Ag", "Ag", "Ag", "Ag", "Ag", "Ag", "Ag", "Ag"], "positions_A": [[-11.689, 1.536, 18.066], [-11.689, 3.609, 19.526], [-9.876, 2.609, 16.583], [-13.501, 4.651, 18.107], [-13.521, 6.772, 19.496], [-11.674, 5.723, 16.63], [-8.055, 1.549, 18.093], [-8.042, 3.624, 19.532], [-6.254, 2.586, 16.576], [-9.862, 4.657, 18.126], [-9.873, 6.772, 19.534], [-8.062, 5.727, 16.62], [-11.69, 7.83, 18.12], [-11.699, 9.931, 19.507], [-9.861, 8.862, 16.65], [-4.43, 1.542, 18.07], [-4.419, 3.618, 19.496], [-2.599, 2.57, 16.574], [-6.232, 4.674, 18.084], [-6.226, 6.761, 19.532], [-4.426, 5.734, 16.58], [-8.05, 7.812, 18.131], [-8.051, 9.931, 19.505], [-6.232, 8.846, 16.61], [-4.556, -1.547, 14.241], [-8.392, -0.413, 14.211], [-0.018, -0.03, 14.253], [-3.868, 1.188, 14.31], [-7.708, 2.357, 14.327], [-3.158, 3.914, 14.302], [-7.058, 5.14, 14.297], [-2.473, 6.644, 14.307], [-4.764, 5.894, 12.913], [-6.819, -2.371, 12.872], [-9.303, 4.306, 12.883], [-2.272, -0.799, 12.872], [-6.125, 0.416, 12.867], [-1.602, 1.955, 12.877], [-5.454, 3.163, 12.9], [-0.894, 4.711, 12.889], [-3.179, 3.933, 11.429], [-7.039, 5.113, 11.429], [-7.721, 2.36, 11.429], [-2.498, 6.686, 11.429], [-6.358, 7.866, 11.429], [-10.9, 6.293, 11.429], [-3.86, 1.18, 11.429], [-8.402, -0.393, 11.429], [-1.59, 1.966, 9.976], [-5.45, 3.146, 9.976], [-6.131, 0.393, 9.976], [-9.991, 1.573, 9.976], [-4.769, 5.9, 9.976], [-9.31, 4.326, 9.976], [-2.271, -0.787, 9.976], [-6.812, -2.36, 9.976], [0.0, 0.0, 8.494], [-3.86, 1.18, 8.494], [-4.542, -1.573, 8.494], [-8.402, -0.393, 8.494], [-3.179, 3.933, 8.494], [-7.721, 2.36, 8.494], [-2.498, 6.686, 8.494], [-7.039, 5.113, 8.494], [-9.31, 4.326, 7.131], [-2.271, -0.787, 7.131], [-4.769, 5.9, 7.131], [-6.812, -2.36, 7.131], [-1.59, 1.966, 7.131], [-6.131, 0.393, 7.131], [-9.991, 1.573, 7.131], [-5.45, 3.146, 7.131]]}}, {"contact_thickness": "7 planes", "contact_strains": [0.0136, -0.0401], "area_A2": 91.46, "weight": 0.5, "values": {"electron_barrier_eV": null, "hole_barrier_eV": null, "work_function_of_slab_underside_eV": 4.12, "vacuum_level_change_on_adding_sheet_eV": 0.956, "rigid_work_of_separation_J_per_m2": 0.823, "spacing_between_outer_planes_A": 2.362}, "largest_force_eV_per_A": 0.03, "structure_from_learned_potential": {"cell_A": [[-1.817, 9.439, 0.0], [-9.083, -3.146, 0.0], [0.0, 0.0, 28.105]], "symbols": ["Hf", "S", "S", "Hf", "S", "S", "Hf", "S", "S", "Hf", "S", "S", "Hf", "S", "S", "Hf", "S", "S", "Hf", "S", "S", "Hf", "S", "S", "Ag", "Ag", "Ag", "Ag", "Ag", "Ag", "Ag", "Ag", "Ag", "Ag", "Ag", "Ag", "Ag", "Ag", "Ag", "Ag", "Ag", "Ag", "Ag", "Ag", "Ag", "Ag", "Ag", "Ag", "Ag", "Ag", "Ag", "Ag", "Ag", "Ag", "Ag", "Ag", "Ag", "Ag", "Ag", "Ag", "Ag", "Ag", "Ag", "Ag", "Ag", "Ag", "Ag", "Ag", "Ag", "Ag", "Ag", "Ag", "Ag", "Ag", "Ag", "Ag", "Ag", "Ag", "Ag", "Ag"], "positions_A": [[-11.68, 1.529, 19.646], [-11.682, 3.611, 21.096], [-9.862, 2.592, 18.174], [-13.495, 4.649, 19.67], [-13.52, 6.76, 21.081], [-11.681, 5.722, 18.203], [-8.063, 1.542, 19.677], [-8.038, 3.628, 21.105], [-6.251, 2.567, 18.173], [-9.857, 4.662, 19.684], [-9.88, 6.768, 21.105], [-8.058, 5.721, 18.195], [-11.699, 7.822, 19.684], [-11.698, 9.92, 21.096], [-9.867, 8.86, 18.229], [-4.435, 1.528, 19.653], [-4.411, 3.615, 21.078], [-2.604, 2.562, 18.17], [-6.223, 4.668, 19.654], [-6.227, 6.756, 21.098], [-4.413, 5.72, 18.168], [-8.054, 7.806, 19.693], [-8.054, 9.919, 21.092], [-6.24, 8.842, 18.197], [-4.547, -1.55, 15.767], [-8.403, -0.417, 15.746], [-0.003, -0.032, 15.776], [-3.861, 1.189, 15.823], [-7.722, 2.361, 15.857], [-3.178, 3.921, 15.818], [-7.042, 5.143, 15.821], [-2.488, 6.648, 15.835], [-4.762, 5.895, 14.384], [-6.813, -2.368, 14.357], [-9.302, 4.308, 14.384], [-2.267, -0.798, 14.36], [-6.13, 0.415, 14.367], [-1.6, 1.96, 14.359], [-5.464, 3.163, 14.391], [-0.896, 4.714, 14.384], [-3.179, 3.933, 12.892], [-7.039, 5.113, 12.892], [-7.721, 2.36, 12.892], [-2.498, 6.686, 12.892], [-6.358, 7.866, 12.892], [-10.9, 6.293, 12.892], [-3.86, 1.18, 12.892], [-8.402, -0.393, 12.892], [-1.59, 1.966, 11.385], [-5.45, 3.146, 11.385], [-6.131, 0.393, 11.385], [-9.991, 1.573, 11.385], [-4.769, 5.9, 11.385], [-9.31, 4.326, 11.385], [-2.271, -0.787, 11.385], [-6.812, -2.36, 11.385], [0.0, 0.0, 9.916], [-3.86, 1.18, 9.916], [-4.542, -1.573, 9.916], [-8.402, -0.393, 9.916], [-3.179, 3.933, 9.916], [-7.721, 2.36, 9.916], [-2.498, 6.686, 9.916], [-7.039, 5.113, 9.916], [-9.31, 4.326, 8.379], [-2.271, -0.787, 8.379], [-4.769, 5.9, 8.379], [-6.812, -2.36, 8.379], [-1.59, 1.966, 8.379], [-6.131, 0.393, 8.379], [-9.991, 1.573, 8.379], [-5.45, 3.146, 8.379], [-7.721, 2.36, 7.0], [-2.498, 6.686, 7.0], [-3.179, 3.933, 7.0], [-7.039, 5.113, 7.0], [-9.083, -3.146, 7.0], [-4.542, -1.573, 7.0], [-8.402, -0.393, 7.0], [-3.86, 1.18, 7.0]]}, "structure_after_dft": {"cell_A": [[-1.817, 9.439, 0.0], [-9.083, -3.146, 0.0], [0.0, 0.0, 28.105]], "symbols": ["Hf", "S", "S", "Hf", "S", "S", "Hf", "S", "S", "Hf", "S", "S", "Hf", "S", "S", "Hf", "S", "S", "Hf", "S", "S", "Hf", "S", "S", "Ag", "Ag", "Ag", "Ag", "Ag", "Ag", "Ag", "Ag", "Ag", "Ag", "Ag", "Ag", "Ag", "Ag", "Ag", "Ag", "Ag", "Ag", "Ag", "Ag", "Ag", "Ag", "Ag", "Ag", "Ag", "Ag", "Ag", "Ag", "Ag", "Ag", "Ag", "Ag", "Ag", "Ag", "Ag", "Ag", "Ag", "Ag", "Ag", "Ag", "Ag", "Ag", "Ag", "Ag", "Ag", "Ag", "Ag", "Ag", "Ag", "Ag", "Ag", "Ag", "Ag", "Ag", "Ag", "Ag"], "positions_A": [[-11.691, 1.535, 19.59], [-11.69, 3.614, 21.041], [-9.878, 2.601, 18.109], [-13.503, 4.654, 19.617], [-13.52, 6.773, 21.01], [-11.675, 5.72, 18.144], [-8.058, 1.542, 19.61], [-8.044, 3.623, 21.046], [-6.257, 2.58, 18.098], [-9.863, 4.658, 19.637], [-9.872, 6.773, 21.045], [-8.061, 5.72, 18.135], [-11.69, 7.827, 19.628], [-11.698, 9.928, 21.025], [-9.865, 8.861, 18.162], [-4.431, 1.538, 19.583], [-4.42, 3.616, 21.015], [-2.602, 2.571, 18.097], [-6.234, 4.67, 19.601], [-6.228, 6.763, 21.042], [-4.425, 5.726, 18.105], [-8.051, 7.81, 19.635], [-8.051, 9.928, 21.019], [-6.233, 8.844, 18.123], [-4.56, -1.544, 15.725], [-8.39, -0.415, 15.699], [-0.016, -0.032, 15.738], [-3.866, 1.19, 15.779], [-7.709, 2.358, 15.808], [-3.151, 3.91, 15.78], [-7.069, 5.146, 15.778], [-2.474, 6.64, 15.773], [-4.77, 5.894, 14.364], [-6.821, -2.368, 14.319], [-9.303, 4.306, 14.333], [-2.273, -0.801, 14.325], [-6.128, 0.417, 14.317], [-1.597, 1.953, 14.326], [-5.455, 3.166, 14.354], [-0.891, 4.709, 14.339], [-3.179, 3.933, 12.886], [-7.039, 5.113, 12.886], [-7.721, 2.36, 12.886], [-2.498, 6.686, 12.886], [-6.358, 7.866, 12.886], [-10.9, 6.293, 12.886], [-3.86, 1.18, 12.886], [-8.402, -0.393, 12.886], [-1.59, 1.966, 11.404], [-5.45, 3.146, 11.404], [-6.131, 0.393, 11.404], [-9.991, 1.573, 11.404], [-4.769, 5.9, 11.404], [-9.31, 4.326, 11.404], [-2.271, -0.787, 11.404], [-6.812, -2.36, 11.404], [0.0, 0.0, 9.976], [-3.86, 1.18, 9.976], [-4.542, -1.573, 9.976], [-8.402, -0.393, 9.976], [-3.179, 3.933, 9.976], [-7.721, 2.36, 9.976], [-2.498, 6.686, 9.976], [-7.039, 5.113, 9.976], [-9.31, 4.326, 8.465], [-2.271, -0.787, 8.465], [-4.769, 5.9, 8.465], [-6.812, -2.36, 8.465], [-1.59, 1.966, 8.465], [-6.131, 0.393, 8.465], [-9.991, 1.573, 8.465], [-5.45, 3.146, 8.465], [-7.721, 2.36, 7.095], [-2.498, 6.686, 7.095], [-3.179, 3.933, 7.095], [-7.039, 5.113, 7.095], [-9.083, -3.146, 7.095], [-4.542, -1.573, 7.095], [-8.402, -0.393, 7.095], [-3.86, 1.18, 7.095]]}}], "notes_on_the_results": {"why_null": "Values of electron_barrier_eV and hole_barrier_eV that aren't known to be sound are left out.", "notes": ["some of the sheet's atoms lie about a bond's length from the contact's, so mixed states may lie in its gap"]}, "run_times": ["starting structure from the learned potential PET-MAD, 2 runs (72 to 80 atoms): 36 to 38 s each on 16 vCPUs (AMD EPYC).", "r²SCAN+rVV10 relaxation in our DFT code, 2 runs (72 to 80 atoms): 234 to 311 s each on 16 vCPUs (AMD EPYC).", "r²SCAN+rVV10 single point in our DFT code, 2 runs (72 to 80 atoms): 123 to 140 s each on 60 vCPUs (AMD EPYC).", "r²SCAN+rVV10 single points on the whole and its two parts in our DFT code, 2 runs (72 to 80 atoms): 200 to 611 s each on 16 vCPUs (AMD EPYC, Intel Xeon).", "single point in r²SCAN+rVV10, in our DFT code, 2 runs (48 to 56 atoms): 104 to 111 s each on 16 vCPUs (Intel Xeon)."]}